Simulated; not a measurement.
{"formula": "Y5MgSe6", "space_group": "C2/m", "property": "electric field gradients and quadrupole couplings", "method": {"name": "r²SCAN", "program": "dft", "known_error": "In our tests on 74 crystals, 83 quadrupole couplings of various elements lay typically 10% from the measured ones, and within 25% four times in five, though small ones can be far off."}, "notes": ["The gradients are for atoms at rest. Vzz is the tensor's principal value of largest size. A coupling is the size of eQVzz/h, for the isotope's tabulated quadrupole moment Q (Stone, IAEA, INDC(NDS)-0833, 2021). A site's number counts its element's sites in the structure's order."], "caution": "Some of these results are doubtful; see the notes after them.", "structure": {"cell": {"a": 6.988, "b": 12.188, "c": 6.995, "beta": 109.5}, "sites": [["Y", "2a", 0, 0, 0], ["Y", "4g", 0, 0.3282, 0], ["Y", "4h", 0, 0.1672, 0.5], ["Mg", "2d", 0, 0.5, 0.5], ["Se", "4i", 0.2636, 0, 0.7419], ["Se", "8j", 0.2394, 0.3408, 0.7412]], "relaxed_in": "r²SCAN", "starting_structure": "a calculated one from the Alexandria database"}, "values": {"sites": {"Y1": {"Vzz_1e21_V_per_m2": 2.41, "asymmetry": 0.41}, "Y2": {"Vzz_1e21_V_per_m2": -1.79, "asymmetry": 0.11}, "Y3": {"Vzz_1e21_V_per_m2": 0.59, "asymmetry": 0.9}, "Mg": {"Vzz_1e21_V_per_m2": -0.17, "asymmetry": 0.07, "Vzz_axis": "towards a neighbouring Se", "isotope": "25Mg", "quadrupole_coupling_size_MHz": 0.841, "highest_NQR_line_MHz": 0.252}, "Se1": {"Vzz_1e21_V_per_m2": 2.33, "asymmetry": 0.98}, "Se2": {"Vzz_1e21_V_per_m2": 2.91, "asymmetry": 0.37}}}, "ground_state": {"method": "r²SCAN", "program": "dft", "energy_above_hull_meV_per_atom": 80, "magnetic_order": "none"}, "notes_on_the_results": {"notes": ["At Y1, Y2, Y3, Se1 and Se2, a coarser mesh of k-points may change the gradient by up to a quarter, or by 0.04 × 10²¹ V/m² where it is small.", "Where the asymmetry is near 1, Vzz's sign and axis say little."]}, "run_times": {"this_property": ["r²SCAN single point with electric field gradients, 2 runs (12 atoms): 13 s (288 k-points) and 24 s (9×9×9 k-mesh) on 16 vCPUs (Intel Xeon)."]}}